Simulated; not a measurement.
{"formula": "USbTe", "space_group": "P4/nmm", "property": "surface energy and work function", "of": {"face": "(1 0 1)", "termination": "Te, with Sb at 0.50 Å beneath it as cut"}, "method": {"name": "r²SCAN+rVV10 on a slab", "program": "dft", "known_error": "In our r²SCAN tests on four faces of Fe and Ni, work functions were 0.25 to 1.0 eV too low, and Fe's mean surface energy matched measurement; other magnets' are untested."}, "notes": ["The slab was started in the crystal's magnetic order, and no other was tried at the face.", "Its f electrons can settle in other orbitals than the crystal's, which isn't checked directly. In our tests that moved a metal's surface energy by about 0.1 J/m², and made an oxide's far too high.", "The surface stress is rough: in our test on one face of a metal, it went from 0.8 to 1.9 N/m with the mesh and the thickness.", "The moments are sizes, for each element's outermost atoms, however deep those lie. Each is within a sphere whose radius is about 0.4 of its atom's shortest bond, so a change in that bond at the face changes the value by that alone.", "The cut breaks 9.1 U–Te (3.20 Å), 4.5 Sb–Sb (3.05 Å) and 4.5 U–Sb (3.30 Å) bonds per nm², for the two new faces together.", "The slab is bare and stoichiometric. A learned potential (PET-OMat) chose its cut and starting positions, from which r²SCAN+rVV10 relaxed it. A reconstruction may have been missed, and no other thickness was tried.", "The values leave out spin–orbit coupling.", "The remaining notes are on the crystal's structure and ground state.", "A partly filled 5f shell has several states in r²SCAN, and a calculation can end in one that is up to 0.1 eV per atom above the lowest, with another gap and another ranking of the magnetic orders. In our tests, r²SCAN's volumes for metals with moments on uranium ran from 4% too small to 7% too large.", "DFT can miss strong correlation in the 5f bands of uranium, so the real states at the Fermi level may be quite different.", "r²SCAN+rVV10 can give a metal moments that are too large, or that the real one lacks, and can choose the wrong order."], "caution": "The crystal's structure or ground state is in some doubt; see the notes after the results.", "values": {"surface_energy_J_per_m2": 0.94, "work_function_eV": 4.59, "tensile_surface_stress_averaged_over_directions_N_per_m": 1.5, "outer_atoms_move_out_from_slab_middle_A": {"Te": 0.07}, "moment_within_spheres_of_topmost_atoms_μB": {"U": 2.71}, "their_moment_within_spheres_in_the_crystal_μB": {"U": 2.6}}, "structure": {"origin_choice": 2, "cell": {"a": 4.32, "c": 9.262}, "sites": [["U", "2c", 0.25, 0.25, 0.27], ["Sb", "2a", 0.75, 0.25, 0], ["Te", "2c", 0.25, 0.25, 0.6273]], "relaxed_in": "r²SCAN+rVV10", "starting_structure": "a measured one from the Crystallography Open Database", "slab": {"atoms": 18, "thickness_A": 11.7, "surface_cell": {"a": 4.32, "b": 10.22, "gamma": 90.0}}}, "ground_state": {"method": "r²SCAN+rVV10", "program": "dft", "energy_above_hull_meV_per_atom": 0, "magnetic_order": "ferromagnetic", "kind_of_order_is_decided_in_this_method": false}, "notes_on_the_results": {"notes": ["The remaining notes are on the crystal's structure and ground state.", "Only estimates put some other structures of this formula higher, so one may still be lower. They rest partly on a stored DFT result in the DFT code's r²SCAN, shifted by a fit to the scale of the DFT code's r²SCAN+rVV10, and partly on a structure that a learned potential relaxed, and DFT didn't.", "The ground state's moments on uranium are the spins alone, without the orbital moments that spin–orbit coupling brings. The real moments on uranium, and their order, may be quite different, and in many such metals they vanish.", "The magnetic order is undecided, since the lowest states are too close to rank with confidence."]}, "run_times": {"this_property": ["The learned potential PET-OMat, first guess at the structure, which DFT may not use (6 atoms): 9 s on 4 vCPUs (Intel Xeon).", "The learned potential PET-OMat, screening and relaxations of candidate slabs, 3 runs (at most 96 atoms): from 26 s (1 face) to 54 s (12 faces) on 16 vCPUs, summing to 1.9 min.", "r²SCAN+rVV10 relaxation in a fixed cell, 3 runs (spin-polarised, cell with vacuum): from 2.0 min (12 atoms, 81 k-points, 4 steps) to 21 min (18 atoms, 36 k-points, 5 steps) on 16 vCPUs (Intel Xeon), summing to 35 min.", "r²SCAN+rVV10 relaxation in a fixed cell (36 atoms, 18 k-points, spin-polarised, cell with vacuum, 5 steps): 2.8 h on 32 vCPUs (Intel Xeon).", "r²SCAN+rVV10 single point, 7 runs (spin-polarised): from 44 s (6 atoms, 1,170 k-points) to 31 min (18 atoms, 78 k-points, cell with vacuum) on 16 vCPUs, summing to 46 min.", "r²SCAN+rVV10 single point (36 atoms, 39 k-points, spin-polarised, cell with vacuum): 1.8 h on 32 vCPUs (Intel Xeon).", "r²SCAN+rVV10 relaxation in a fixed cell, with its SCF unconverged (36 atoms, 18 k-points, spin-polarised, cell with vacuum): 56 min on 16 vCPUs (Intel Xeon).", "r²SCAN+rVV10 single point, with its SCF unconverged (36 atoms, 39 k-points, spin-polarised, cell with vacuum): 77 min on 16 vCPUs (Intel Xeon).", "Together these used 207 vCPU-hours.", "These runs were for 4 cuts of its faces together."]}}